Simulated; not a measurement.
{"what": "Decomposition of Si(CH3)3(OC(CF3)(CHC(CF3)(O))) in the gas", "formula": "SiC8H10O2F6", "abbreviations": {"Hhfac": "hexafluoroacetylacetone (enol), C5H2O2F6"}, "about": "The first step by which one uncharged molecule falls into two, in the gas, which competes with atomic layer deposition. Routes of several steps, chains of radicals, reactions between molecules and those on surfaces weren't searched, and any of them can be far faster. The molecule is a precursor, a co-reactant or a possible by-product of a cycle that deposits a conductor, and may never have been made. Formulas show which atoms are joined, and no multiple bonds.", "method": {"program": "The DFT code, in Gaussian basis sets, with all electrons and scalar relativity (X2C), but for the values that are marked as in plane waves.", "search": "The learned potential OrbMol-v2 searched each species' shapes, conformers and spins. It also ranked the breaking of every bond outside a ring, and the usual eliminations, in which an atom or group moves through a ring of up to six to another that then leaves. It sought the saddles of up to six with low products. DFT followed the loss of each ligand from a metal, and what the potential found likeliest of the rest. Retro-ene steps, those that break two bonds of a ring, and most within one alkyl group weren't searched.", "structures": "The lowest few forms of each low spin, and the saddles, were relaxed in PBE0-D3(BJ), which also gave the harmonic vibrations. That used x2c-TZVPPall on C and H, and the energies' basis on other atoms.", "energies": "Single points on those structures, each with a search for lower electronic states, in x2c-TZVPPall (quadruple zeta from K on) with added diffuse functions, and with no counterpoise correction. Open shells are unrestricted, and so is a singlet where that lowers it. Each species has the spin that is lowest in ωB97M-V, which is the main method, and a saddle has the molecule's. ωB97M(2) is a double hybrid, which can fail badly for a partly filled d shell.", "CCSD(T)": "On restricted Hartree–Fock orbitals, in x2c-TZVPPall, plus MP2's change on going to x2c-QZVPPall with added diffuse functions. Hf to Hg instead have cc-pwCVTZ-PP and cc-pwCVQZ-PP, with core potentials. The valence is correlated, with any shells just under it. It isn't extrapolated to a complete basis.", "plane_waves": "Four functionals that are used on metals' surfaces are shown for comparison, and enter no rate. They are PAW single points on the same structures and spins, with 10 Å or more between periodic images, and cutoffs centred on 510 or 570 eV. RPBE has no dispersion, and optB88-vdW is close kin to rev-vdW-DF2, so their agreement shows little.", "thermal_terms": "An ideal gas of rigid rotors with unscaled harmonic vibrations, in one conformer. The entropy of modes under about 100 cm⁻¹ is damped by Grimme's formula. All the methods share these terms, and the spin–orbit shift.", "charges_and_bond_orders": "Intrinsic charges come from the DFT code's own form of intrinsic atomic orbitals, and bond orders are Wiberg–Mayer indices in similar orbitals.", "rates": "A channel with a saddle has transition-state theory's rate, with no tunnelling. One without is a rough ceiling, as no path was calculated: the equilibrium constant, times the rate at which its products would rejoin at every collision of hard spheres 5 Å across. That ceiling and kT/h cap every channel. A barrier to rejoining, a change of spin or the need to line up can make the real rate lower by powers of ten. Each is then slowed to 100 Pa of N2 by Lindemann and Hinshelwood's formula, with strong collisions and harmonic states. They're forward rates alone, and an error of 10 kJ/mol changes one 8-fold at 300 °C. The shared entropies' error can be tenfold too, and isn't in the spread."}, "check_against_measurements": "On 36 measured main-group bond enthalpies (nearly all to H, halogens or alkyls, and none of them to Ga or In), ωB97M-V is off by a mean of 10 kJ/mol (3.1%), and passes the marks that were set beforehand. A check on 9 measured activation energies (of β-hydride elimination from alkyls of B, Al and Ga, and of the decay of SiH4, Si2H6 and GeH4) missed its marks, as only 5 gave a saddle in PBE0. With ωB97M-V added for such saddles, 9 of the same cases give one, and ωB97M-V is off by a mean of 10 kJ/mol (6.3%), and most on Si2H6, whose saddle lies under its products. Its changes between like molecules are 83% off, and too few are clear for a verdict. Against 5 measured rates of silanes' and aluminium alkyls' eliminations at high pressure, the rates were off by a mean factor of 18.1 in ωB97M-V, 19.8 in PBE0-D3(BJ) and 86.0 in r²SCAN-D4. As free-energy barriers, in ωB97M-V, 8 differences between them of over 0.2 eV (0.68 on average) were 29% off, and 100% had the right sign. So ωB97M-V missed our pass mark (tenfold, with differences under 50% off and 85% right in sign). No transition metal's rate was checked, nor the slowing at low pressure.", "searched": {"starts_of_the_molecule": 44, "channels_ranked_by_the_learned_potential": 18, "saddles_sought": 4, "saddles_that_it_found": 3}, "doubts": ["A molecule with a ring or a multiple bond often falls apart fastest by a shift of hydrogen, a retro-ene step or its ring's opening, which the total lacks.", "Some of these results are doubtful; see the notes after them."], "channels": [{"reaction": "Si(CH3)3(OC(CF3)(CHC(CF3)(O))) → Si(CH3)2(OC(CF3)(CHC(CF3)(O))) + CH3", "how": "a covalent bond breaks", "products_less_the_molecule": {"enthalpy_at_298_K_kJ_per_mol": {"ωB97M-V": 152.2, "PBE0-D3(BJ)": 137.1, "r²SCAN-D4": 120.3, "ωB97M(2)": 157.7, "CCSD(T)": 147.8}, "agreement": "They agree on its sign, and span 37 kJ/mol, or 25% of ωB97M-V's.", "the_same_in_plane_waves": {"rev-vdW-DF2": 146.7, "r²SCAN+rVV10": 118.5, "optB88-vdW": 144.8, "RPBE": 131.0}, "PBE0-D3(BJ)_entropy_at_298_K_and_1_bar_J_per_mol_K": 138}, "ceiling_on_the_forward_rate_at_300_°C": {"log10_per_s_in_100_Pa_of_N2": {"ωB97M-V": 3.5, "PBE0-D3(BJ)": 4.9, "r²SCAN-D4": 6.2, "ωB97M(2)": 3.0, "CCSD(T)": 3.9}, "in_ωB97M-V": {"at_high_pressure": {"log10_per_s": 3.5, "Arrhenius_energy_kJ_per_mol": 153, "log10_of_the_prefactor_per_s": 17.5}, "log10_of_the_share_of_10_Pa_of_this_reactant_that_this_step_alone_would_split_at_equilibrium": -1.2}}}, {"reaction": "Si(CH3)3(OC(CF3)(CHC(CF3)(O))) → Si(CH3)3(OC(CF3)(CHCO)) + CF3", "how": "a covalent bond breaks", "products_less_the_molecule": {"enthalpy_at_298_K_kJ_per_mol": {"ωB97M-V": 346.2, "PBE0-D3(BJ)": 322.4, "r²SCAN-D4": 310.5, "ωB97M(2)": 349.4, "CCSD(T)": 352.3}, "agreement": "They agree on its sign, and span 42 kJ/mol, or 12% of ωB97M-V's.", "the_same_in_plane_waves": {"rev-vdW-DF2": 318.9, "r²SCAN+rVV10": 313.5, "optB88-vdW": 317.1, "RPBE": 272.2}, "PBE0-D3(BJ)_entropy_at_298_K_and_1_bar_J_per_mol_K": 208}, "ceiling_on_the_forward_rate_at_300_°C": {"log10_per_s_in_100_Pa_of_N2": {"ωB97M-V": -10.8, "PBE0-D3(BJ)": -8.6, "r²SCAN-D4": -7.5, "ωB97M(2)": -11.1, "CCSD(T)": -11.3}, "in_ωB97M-V": {"at_high_pressure": {"log10_per_s": -10.8, "Arrhenius_energy_kJ_per_mol": 347, "log10_of_the_prefactor_per_s": 20.9}, "log10_of_the_share_of_10_Pa_of_this_reactant_that_this_step_alone_would_split_at_equilibrium": -8.2}}}, {"reaction": "Si(CH3)3(OC(CF3)(CHC(CF3)(O))) → Hhfac + Si(CH2)(CH3)2", "how": "H moves from C to O through a ring of 4 atoms, and the bond between that O and Si breaks", "products_less_the_molecule": {"enthalpy_at_298_K_kJ_per_mol": {"ωB97M-V": 297.8, "PBE0-D3(BJ)": 286.8, "r²SCAN-D4": 287.3, "ωB97M(2)": 294.9, "CCSD(T)": 294.6}, "agreement": "They agree on its sign, and span 11 kJ/mol, or 4% of ωB97M-V's.", "the_same_in_plane_waves": {"rev-vdW-DF2": 267.4, "r²SCAN+rVV10": 291.1, "optB88-vdW": 278.5, "RPBE": 227.9}, "PBE0-D3(BJ)_entropy_at_298_K_and_1_bar_J_per_mol_K": 171}, "saddle": {"notes": "It's the lowest of 40 tries with the learned potential, refined in ωB97M-V. Only the potential's own saddle, which lies close by, was followed downhill to both sides. PBE0-D3(BJ) gave no saddle, so for this barrier the molecule's structure and vibrations are ωB97M-V's too. In ωB97M-V's enthalpy it lies below the separate products.", "over_the_molecule": {"enthalpy_at_298_K_kJ_per_mol": {"ωB97M-V": 296.7, "PBE0-D3(BJ)": 280.1, "r²SCAN-D4": 277.4, "ωB97M(2)": 298.6, "CCSD(T)": 303.7}, "agreement": "They agree on its sign, and span 26 kJ/mol, or 9% of ωB97M-V's.", "the_same_in_plane_waves": {"rev-vdW-DF2": 259.1, "r²SCAN+rVV10": 280.7, "optB88-vdW": 266.2, "RPBE": 248.4}, "ωB97M-V_entropy_at_298_K_and_1_bar_J_per_mol_K": 8}, "in_ωB97M-V": {"imaginary_wavenumber_cm⁻¹": 1015, "breaking": [{"bond": "C–H", "length_Å": 1.571, "PBE0_order": 0.3}, {"bond": "Si–O", "length_Å": 2.604, "PBE0_order": 0.1}], "forming": [{"bond": "O–H", "length_Å": 1.141, "PBE0_order": 0.48}], "atoms_Å": "C 0.000 0.000 0.000; H 0.432 -0.955 0.300; H 0.767 0.621 -0.461; H -0.772 -0.200 -0.746; Si -0.738 0.834 1.470; C -1.779 -0.234 2.549; H -1.168 -1.071 2.890; H -2.154 0.315 3.411; H -2.626 -0.638 1.992; C -0.364 2.479 1.851; H -0.914 3.012 2.618; H 0.803 1.749 2.608; H 0.126 3.113 1.121; O 1.348 0.839 3.029; C 2.623 0.640 2.854; C 3.214 -0.561 2.671; H 4.288 -0.611 2.602; C 2.455 -1.790 2.554; O 1.252 -1.919 2.511; C 3.336 -3.062 2.442; F 2.607 -4.166 2.358; F 4.147 -3.171 3.508; F 4.117 -2.989 1.348; C 3.467 1.908 2.892; F 3.307 2.552 4.054; F 4.771 1.673 2.727; F 3.074 2.743 1.912"}}, "forward_rate_at_300_°C": {"log10_per_s_in_100_Pa_of_N2": {"ωB97M-V": -13.7, "PBE0-D3(BJ)": -12.2, "r²SCAN-D4": -12.0, "ωB97M(2)": -13.9, "CCSD(T)": -14.4}, "in_ωB97M-V": {"at_high_pressure": {"log10_per_s": -13.7, "Arrhenius_energy_kJ_per_mol": 298, "log10_of_the_prefactor_per_s": 13.4}, "log10_of_the_share_of_10_Pa_of_this_reactant_that_this_step_alone_would_split_at_equilibrium": -6.9}}}, {"reaction": "Si(CH3)3(OC(CF3)(CHC(CF3)(O))) → Si(CH3)3(OH) + CF3CCC(CF3)O", "how": "H moves from C to O through a ring of 4 atoms, and the bond between that O and C breaks", "products_less_the_molecule": {"enthalpy_at_298_K_kJ_per_mol": {"ωB97M-V": 189.5, "PBE0-D3(BJ)": 202.4, "r²SCAN-D4": 199.5, "ωB97M(2)": 178.2, "CCSD(T)": 173.3}, "agreement": "They agree on its sign, and span 29 kJ/mol, or 15% of ωB97M-V's.", "the_same_in_plane_waves": {"rev-vdW-DF2": 190.2, "r²SCAN+rVV10": 203.7, "optB88-vdW": 192.3, "RPBE": 133.8}, "PBE0-D3(BJ)_entropy_at_298_K_and_1_bar_J_per_mol_K": 211}, "saddle": {"notes": "It's the lowest of 32 tries with the learned potential, refined in PBE0-D3(BJ). Only the potential's own saddle, which lies close by, was followed downhill to both sides.", "over_the_molecule": {"enthalpy_at_298_K_kJ_per_mol": {"ωB97M-V": 305.9, "PBE0-D3(BJ)": 305.2, "r²SCAN-D4": 302.4, "ωB97M(2)": 307.8, "CCSD(T)": 309.5}, "agreement": "They agree on its sign, and span 7 kJ/mol, or 2% of ωB97M-V's.", "the_same_in_plane_waves": {"rev-vdW-DF2": 285.3, "r²SCAN+rVV10": 302.2, "optB88-vdW": 290.6, "RPBE": 281.2}, "PBE0-D3(BJ)_entropy_at_298_K_and_1_bar_J_per_mol_K": 2}, "in_PBE0-D3(BJ)": {"imaginary_wavenumber_cm⁻¹": 1489, "breaking": [{"bond": "C–H", "length_Å": 1.566, "PBE0_order": 0.31}, {"bond": "C–O", "length_Å": 1.47, "PBE0_order": 0.82}], "forming": [{"bond": "O–H", "length_Å": 1.156, "PBE0_order": 0.46}], "atoms_Å": "C 0.000 0.000 0.000; H -0.014 -1.054 -0.286; H 0.959 0.421 -0.302; H -0.785 0.511 -0.562; Si -0.296 0.203 1.817; C -1.863 -0.602 2.394; H -1.920 -1.643 2.070; H -1.944 -0.575 3.482; H -2.727 -0.078 1.980; C -0.108 1.936 2.436; H -0.176 1.969 3.525; H 0.843 2.377 2.136; H -0.911 2.557 2.030; O 0.913 -0.766 2.647; C 2.301 -1.008 2.225; C 2.391 -2.285 1.994; H 0.944 -1.906 2.461; C 3.454 -3.157 1.590; O 4.149 -3.826 2.311; C 3.607 -3.283 0.047; F 3.867 -2.084 -0.496; F 2.474 -3.735 -0.508; F 4.587 -4.106 -0.279; C 3.213 0.169 2.272; F 3.156 0.795 3.454; F 4.463 -0.210 2.055; F 2.896 1.089 1.338"}}, "forward_rate_at_300_°C": {"log10_per_s_in_100_Pa_of_N2": {"ωB97M-V": -14.7, "PBE0-D3(BJ)": -14.7, "r²SCAN-D4": -14.4, "ωB97M(2)": -14.9, "CCSD(T)": -15.1}, "in_ωB97M-V": {"at_high_pressure": {"log10_per_s": -14.7, "Arrhenius_energy_kJ_per_mol": 310, "log10_of_the_prefactor_per_s": 13.5}, "log10_of_the_share_of_10_Pa_of_this_reactant_that_this_step_alone_would_split_at_equilibrium": -1.0}}}, {"reaction": "Si(CH3)3(OC(CF3)(CHC(CF3)(O))) → Si(CH2)(CH3)(OC(CF3)(CHC(CF3)(O))) + CH4", "how": "H moves from C to C through a ring of 4 atoms, and the bond between that C and Si breaks", "products_less_the_molecule": {"enthalpy_at_298_K_kJ_per_mol": {"ωB97M-V": 137.0, "PBE0-D3(BJ)": 118.5, "r²SCAN-D4": 99.3, "ωB97M(2)": 141.9}, "agreement": "They agree on its sign, and span 43 kJ/mol, or 31% of ωB97M-V's.", "the_same_in_plane_waves": {"rev-vdW-DF2": 109.5, "r²SCAN+rVV10": 98.0, "optB88-vdW": 110.2, "RPBE": 95.5}, "PBE0-D3(BJ)_entropy_at_298_K_and_1_bar_J_per_mol_K": 121}, "saddle": {"notes": "It's the lowest of 40 tries with the learned potential, refined in PBE0-D3(BJ). Only the potential's own saddle, which lies close by, was followed downhill to both sides.", "over_the_molecule": {"enthalpy_at_298_K_kJ_per_mol": {"ωB97M-V": 347.1, "PBE0-D3(BJ)": 330.7, "r²SCAN-D4": 319.1, "ωB97M(2)": 350.2, "CCSD(T)": 353.3}, "agreement": "They agree on its sign, and span 34 kJ/mol, or 10% of ωB97M-V's.", "the_same_in_plane_waves": {"rev-vdW-DF2": 304.9, "r²SCAN+rVV10": 317.6, "optB88-vdW": 315.1, "RPBE": 319.9}, "PBE0-D3(BJ)_entropy_at_298_K_and_1_bar_J_per_mol_K": -24}, "in_PBE0-D3(BJ)": {"imaginary_wavenumber_cm⁻¹": 1365, "breaking": [{"bond": "C–H", "length_Å": 1.549, "PBE0_order": 0.34}, {"bond": "Si–C", "length_Å": 2.248, "PBE0_order": 0.33}], "forming": [{"bond": "C–H", "length_Å": 1.353, "PBE0_order": 0.43}], "atoms_Å": "C 0.000 0.000 0.000; H 0.185 -0.973 -0.453; H 0.634 0.736 -0.501; H -1.039 0.280 -0.172; Si 0.367 -0.028 1.815; C -0.647 -0.642 3.117; H -0.768 -0.046 4.017; H -1.138 0.641 2.403; H -0.810 -1.706 3.277; C -0.758 1.899 2.082; H -0.638 2.363 3.061; H -0.043 2.357 1.395; H -1.748 2.130 1.682; O 1.862 0.911 2.102; C 2.782 0.503 2.891; C 3.037 -0.809 3.207; H 3.815 -1.067 3.906; C 2.404 -1.797 2.442; O 1.503 -1.595 1.601; C 2.907 -3.247 2.514; F 1.887 -4.089 2.599; F 3.701 -3.440 3.567; F 3.601 -3.531 1.412; C 3.624 1.634 3.474; F 2.853 2.457 4.181; F 4.584 1.172 4.272; F 4.194 2.335 2.496"}}, "forward_rate_at_300_°C": {"log10_per_s_in_100_Pa_of_N2": {"ωB97M-V": -19.7, "PBE0-D3(BJ)": -18.2, "r²SCAN-D4": -17.1, "ωB97M(2)": -20.0}, "in_ωB97M-V": {"at_high_pressure": {"log10_per_s": -19.7, "Arrhenius_energy_kJ_per_mol": 353, "log10_of_the_prefactor_per_s": 12.5}, "log10_of_the_share_of_10_Pa_of_this_reactant_that_this_step_alone_would_split_at_equilibrium": -1.0}}}, {"reaction": "Si(CH3)3(OC(CF3)(CHC(CF3)(O))) → Si(CH3)(OC(CF3)(CHC(CF3)(O))) + C2H6", "how": "an elimination", "products_less_the_molecule": {"enthalpy_at_298_K_kJ_per_mol": {"ωB97M-V": 176.1, "PBE0-D3(BJ)": 179.0, "r²SCAN-D4": 186.6, "ωB97M(2)": 174.8, "CCSD(T)": 181.6}, "agreement": "They agree on its sign, and span 12 kJ/mol, or 7% of ωB97M-V's.", "the_same_in_plane_waves": {"rev-vdW-DF2": 154.8, "r²SCAN+rVV10": 187.4, "optB88-vdW": 159.8, "RPBE": 138.4}, "PBE0-D3(BJ)_entropy_at_298_K_and_1_bar_J_per_mol_K": 139}, "saddle": "In 24 tries the learned potential found no saddle that joins these, which doesn't show that there is none. It has no rate."}], "these_channels_together": {"conditions": "10 Pa of the vapour in 100 Pa of N2. In ωB97M-V at 300 °C the fastest is Si(CH3)3(OC(CF3)(CHC(CF3)(O))) → Si(CH3)2(OC(CF3)(CHC(CF3)(O))) + CH3, which has only a ceiling. It's for single molecules, with no oligomer counted.", "fastest_of_them_at_300_°C": "the same in every method", "log10_of_the_ceiling_on_the_forward_rate_per_s": {"100 °C": {"ωB97M-V": -4.0, "PBE0-D3(BJ)": -1.8, "r²SCAN-D4": 0.5, "ωB97M(2)": -4.7, "CCSD(T)": -3.3}, "200 °C": {"ωB97M-V": 0.6, "PBE0-D3(BJ)": 2.2, "r²SCAN-D4": 4.1, "ωB97M(2)": 0.0, "CCSD(T)": 1.1}, "300 °C": {"ωB97M-V": 3.5, "PBE0-D3(BJ)": 4.9, "r²SCAN-D4": 6.2, "ωB97M(2)": 3.0, "CCSD(T)": 3.9}, "400 °C": {"ωB97M-V": 5.6, "PBE0-D3(BJ)": 6.5, "r²SCAN-D4": 6.8, "ωB97M(2)": 5.2, "CCSD(T)": 5.9}}, "spread_across_methods_in_powers_of_ten": {"100 °C": 5.2, "200 °C": 4.1, "300 °C": 3.2, "400 °C": 1.6}, "°C_at_which_the_ceiling_on_the_forward_rate_reaches_0.01_per_s": {"ωB97M-V": 135, "PBE0-D3(BJ)": 95, "r²SCAN-D4": 50, "ωB97M(2)": 150, "CCSD(T)": 125}, "°C_at_which_Si(CH3)3(OC(CF3)(CHC(CF3)(O))) → Si(CH3)2(OC(CF3)(CHC(CF3)(O))) + CH3_alone_would_split_1%_of_10_Pa_of_its_reactant_at_equilibrium": {"ωB97M-V": 245, "PBE0-D3(BJ)": 195, "r²SCAN-D4": 135, "ωB97M(2)": 260, "CCSD(T)": 230}}, "species": [{"species": "Si(CH3)3(OC(CF3)(CHC(CF3)(O)))", "spin_in_ωB97M-V": "singlet", "in_PBE0-D3(BJ)": {"bond_lengths_Å": {"C–H": [1.08, 1.09], "Si–C": [1.85, 1.86], "Si–O": [1.71], "C–O": [1.21, 1.3], "C–C": [1.35, 1.45, 1.52, 1.55], "C–F": [1.32, 1.33, 1.34]}, "dipole_moment_D": 2.51, "highest_filled_level_eV": -8.15, "orbital_gap_eV": 5.5, "zero_point_energy_kJ_per_mol": 468.5, "entropy_at_298_K_J_per_mol_K": 601, "atoms_Å": "C 0.000 0.000 0.000; H 0.188 -1.073 0.033; H 0.898 0.504 -0.364; H -0.795 0.184 -0.727; Si -0.521 0.660 1.656; C -1.869 -0.306 2.477; H -1.594 -1.356 2.567; H -2.072 0.089 3.475; H -2.792 -0.232 1.896; C -0.950 2.465 1.549; H -1.155 2.877 2.539; H -0.136 3.040 1.105; H -1.842 2.611 0.934; O 0.824 0.610 2.706; C 2.094 0.346 2.587; C 2.681 -0.851 2.401; H 3.760 -0.886 2.372; C 1.955 -2.102 2.300; O 0.759 -2.250 2.260; C 2.867 -3.355 2.244; F 2.165 -4.468 2.155; F 3.634 -3.422 3.340; F 3.683 -3.281 1.184; C 2.950 1.598 2.740; F 2.707 2.194 3.907; F 4.255 1.345 2.669; F 2.649 2.469 1.768"}}, {"species": "Si(CH3)3(OC(CF3)(CHCO))", "spin_in_ωB97M-V": "doublet", "in_PBE0-D3(BJ)": {"bond_lengths_Å": {"C–H": [1.08, 1.09], "Si–C": [1.86], "Si–O": [1.69], "C–O": [1.16, 1.34], "C–C": [1.33, 1.41, 1.48], "C–F": [1.34, 1.35]}, "atoms_Å": "C 0.000 0.000 0.000; H -0.565 -0.894 0.273; H 0.537 0.345 0.886; H -0.716 0.774 -0.286; Si 1.173 -0.364 -1.395; C 2.279 1.082 -1.781; H 1.683 1.932 -2.123; H 2.992 0.834 -2.569; H 2.840 1.400 -0.900; C 0.261 -0.967 -2.899; H -0.434 -0.204 -3.256; H -0.315 -1.864 -2.666; H 0.950 -1.206 -3.710; O 2.137 -1.623 -0.809; C 3.451 -1.822 -0.975; C 4.350 -1.578 0.085; H 5.405 -1.794 -0.016; C 3.960 -1.084 1.258; O 3.634 -0.629 2.271; C 3.879 -2.523 -2.209; F 3.504 -1.853 -3.321; F 5.209 -2.665 -2.259; F 3.339 -3.750 -2.329"}}, {"species": "CF3", "spin_in_ωB97M-V": "doublet", "in_PBE0-D3(BJ)": {"bond_lengths_Å": {"C–F": [1.31]}, "atoms_Å": "F 0.000 0.000 0.000; C -1.073 -0.667 -0.357; F -0.762 -1.827 -0.888; F -1.831 0.041 -1.162"}}, {"species": "CH3", "spin_in_ωB97M-V": "doublet", "in_PBE0-D3(BJ)": {"bond_lengths_Å": {"C–H": [1.08]}, "atoms_Å": "C 0.000 0.000 0.000; H 0.208 0.568 0.894; H -0.318 -1.029 0.076; H 0.110 0.460 -0.970"}}, {"species": "Si(CH3)2(OC(CF3)(CHC(CF3)(O)))", "spin_in_ωB97M-V": "doublet", "in_PBE0-D3(BJ)": {"bond_lengths_Å": {"C–H": [1.08, 1.09], "Si–C": [1.84], "Si–O": [1.67], "C–O": [1.34], "C–C": [1.38, 1.49], "C–F": [1.33, 1.34]}, "further_contact_that_closes_a_ring_Å": {"Si–O": 1.67}, "atoms_Å": "C 0.000 0.000 0.000; H 0.970 0.251 -0.431; H -0.472 -0.759 -0.627; H 0.162 -0.431 0.990; Si -1.064 1.493 0.114; C -2.744 1.234 0.827; H -2.679 0.850 1.847; H -3.297 2.175 0.853; H -3.315 0.521 0.228; O -0.262 2.668 0.995; C -0.375 3.966 0.661; C -0.852 4.399 -0.558; H -0.912 5.458 -0.750; C -1.242 3.518 -1.546; O -1.203 2.181 -1.404; C -1.739 3.949 -2.887; F -1.744 5.279 -3.003; F -2.991 3.517 -3.108; F -0.983 3.455 -3.877; C 0.079 4.889 1.745; F -0.648 4.729 2.862; F 1.356 4.665 2.082; F -0.026 6.168 1.374"}}, {"species": "Si(CH2)(CH3)2", "spin_in_ωB97M-V": "singlet", "in_PBE0-D3(BJ)": {"bond_lengths_Å": {"C–H": [1.08, 1.09], "Si–C": [1.7, 1.86]}, "atoms_Å": "C 0.000 0.000 0.000; H 0.806 0.172 -0.703; H -0.935 -0.333 -0.435; Si 0.188 0.237 1.671; C -1.183 -0.053 2.896; H -0.898 -0.814 3.627; H -1.413 0.861 3.448; H -2.087 -0.386 2.385; C 1.784 0.809 2.439; H 2.545 0.961 1.673; H 1.643 1.749 2.978; H 2.157 0.075 3.157"}}, {"species": "Hhfac", "spin_in_ωB97M-V": "singlet", "in_PBE0-D3(BJ)": {"bond_lengths_Å": {"C–O": [1.23, 1.3], "C–C": [1.36, 1.43, 1.52, 1.54], "C–H": [1.08], "O–H": [1.0], "C–F": [1.32, 1.33, 1.34]}, "atoms_Å": "O 0.000 0.000 0.000; C -0.768 -0.937 -0.176; C -0.779 -1.763 -1.345; H -1.477 -2.577 -1.451; C 0.122 -1.487 -2.321; O 1.000 -0.524 -2.273; H 0.859 -0.064 -1.399; C 0.206 -2.293 -3.605; F -0.700 -3.267 -3.624; F -0.003 -1.507 -4.659; F 1.413 -2.842 -3.729; C -1.802 -1.270 0.918; F -1.622 -2.523 1.349; F -3.039 -1.186 0.416; F -1.707 -0.451 1.948"}}, {"species": "Si(CH3)3(OH)", "spin_in_ωB97M-V": "singlet", "in_PBE0-D3(BJ)": {"bond_lengths_Å": {"C–H": [1.09], "Si–C": [1.86, 1.87], "Si–O": [1.66], "O–H": [0.96]}, "atoms_Å": "C 0.000 0.000 0.000; H 0.729 0.196 0.791; H 0.229 0.672 -0.831; H 0.147 -1.025 -0.347; Si -1.745 0.252 0.621; C -2.141 -0.935 1.998; H -2.036 -1.969 1.662; H -1.471 -0.785 2.848; H -3.166 -0.797 2.347; C -1.955 2.023 1.182; H -1.756 2.726 0.368; H -2.972 2.202 1.538; H -1.266 2.260 1.996; O -2.840 -0.107 -0.575; H -2.799 0.405 -1.381"}}, {"species": "CF3CCC(CF3)O", "spin_in_ωB97M-V": "singlet", "in_PBE0-D3(BJ)": {"bond_lengths_Å": {"C–O": [1.2], "C–C": [1.2, 1.44, 1.47, 1.55], "C–F": [1.32, 1.33]}, "atoms_Å": "O 0.000 0.000 0.000; C -0.653 -0.882 -0.474; C -1.384 -1.855 0.301; C -1.997 -2.669 0.934; C -2.739 -3.663 1.718; F -3.162 -3.142 2.867; F -1.962 -4.709 1.994; F -3.802 -4.100 1.046; C -0.776 -1.065 -2.007; F -2.057 -0.980 -2.369; F -0.085 -0.145 -2.648; F -0.323 -2.271 -2.355"}}, {"species": "Si(CH2)(CH3)(OC(CF3)(CHC(CF3)(O)))", "spin_in_ωB97M-V": "broken-symmetry singlet", "other_low_spins'_electronic_energies_over_it_kJ_per_mol": {"triplet": {"ωB97M-V": 5.7, "PBE0-D3(BJ)": 9.0, "r²SCAN-D4": 12.5, "ωB97M(2)": 6.3}}, "in_PBE0-D3(BJ)": {"bond_lengths_Å": {"C–H": [1.08, 1.09], "Si–C": [1.81, 1.83], "Si–O": [1.68], "C–O": [1.34], "C–C": [1.38, 1.5], "C–F": [1.33, 1.34]}, "further_contact_that_closes_a_ring_Å": {"Si–O": 1.68}, "atoms_Å": "C 0.000 0.000 0.000; H -0.263 0.280 -1.015; H -0.834 -0.325 0.612; Si 1.699 0.074 0.611; C 1.948 -0.439 2.354; H 1.628 -1.473 2.497; H 1.364 0.194 3.025; H 3.000 -0.359 2.631; O 2.697 -0.837 -0.383; C 3.293 -0.298 -1.453; C 3.412 1.061 -1.653; H 3.902 1.420 -2.544; C 2.935 1.972 -0.735; O 2.310 1.622 0.395; C 3.043 3.454 -0.911; F 3.675 4.027 0.121; F 1.833 4.026 -0.988; F 3.712 3.765 -2.023; C 3.796 -1.321 -2.422; F 2.792 -2.062 -2.916; F 4.423 -0.750 -3.453; F 4.652 -2.170 -1.841"}}, {"species": "CH4", "spin_in_ωB97M-V": "singlet", "in_PBE0-D3(BJ)": {"bond_lengths_Å": {"C–H": [1.09]}, "atoms_Å": "C 0.000 0.000 0.000; H 0.445 -0.873 -0.475; H -1.022 0.125 -0.354; H -0.004 -0.137 1.080; H 0.582 0.885 -0.251"}}, {"species": "C2H6", "spin_in_ωB97M-V": "singlet", "in_PBE0-D3(BJ)": {"bond_lengths_Å": {"C–H": [1.09], "C–C": [1.52]}, "atoms_Å": "C 0.000 0.000 0.000; H -0.835 0.075 -0.699; H 0.750 -0.650 -0.455; H 0.440 0.995 0.092; C -0.451 -0.534 1.348; H -0.893 -1.528 1.256; H -1.201 0.117 1.803; H 0.384 -0.609 2.047"}}, {"species": "Si(CH3)(OC(CF3)(CHC(CF3)(O)))", "spin_in_ωB97M-V": "singlet", "other_low_spins'_electronic_energies_over_it_kJ_per_mol": {"triplet": {"ωB97M-V": 9.5, "PBE0-D3(BJ)": -22.0, "r²SCAN-D4": -35.1, "ωB97M(2)": 9.5}}, "in_PBE0-D3(BJ)": {"bond_lengths_Å": {"C–H": [1.08, 1.09], "Si–C": [1.9], "Si–O": [1.89], "C–O": [1.26], "C–C": [1.39, 1.53], "C–F": [1.33]}, "further_contact_that_closes_a_ring_Å": {"Si–O": 1.89}, "atoms_Å": "C 0.000 0.000 0.000; H 0.942 -0.145 -0.536; H 0.154 0.770 0.762; H -0.738 0.393 -0.705; Si -0.712 -1.554 0.831; O 0.951 -2.072 1.553; C 1.910 -2.607 0.941; C 1.890 -3.110 -0.353; H 2.772 -3.560 -0.774; C 0.694 -3.119 -1.058; O -0.405 -2.643 -0.677; C 0.627 -3.788 -2.437; F 0.245 -2.899 -3.349; F 1.806 -4.284 -2.806; F -0.256 -4.781 -2.417; C 3.191 -2.709 1.779; F 3.585 -1.493 2.147; F 4.184 -3.282 1.101; F 2.962 -3.429 2.873"}}], "relaxed_again_in_plane_waves": {"method": "From the same search, relaxed in rev-vdW-DF2 with the spin held, and with vibrations by finite differences. Its entropy is harmonic, at 1 bar, with softer modes raised to 50 cm⁻¹.", "species": [{"species": "Si(CH3)3(OC(CF3)(CHC(CF3)(O)))", "in_rev-vdW-DF2": {"spin": "singlet", "entropy_at_298_K_J_per_mol_K": 627, "wavenumbers_cm⁻¹_(imaginary_as_negative)": "16 26 31 40 52 80 98 111 127 138 148 158 175 204 211 219 229 243 263 290 306 325 374 414 486 501 518 541 597 631 656 671 679 684 704 711 742 751 762 783 830 838 849 855 930 1043 1065 1077 1121 1135 1151 1219 1244 1245 1252 1274 1396 1405 1406 1408 1415 1422 1432 1590 1704 2944 2946 2950 3011 3016 3018 3025 3045 3053 3132"}}]}, "notes_on_the_results": {"doubts": ["CCSD(T)'s energy of Si(CH3)3(OC(CF3)(CHC(CF3)(O))) → Si(CH2)(CH3)(OC(CF3)(CHC(CF3)(O))) + CH4 isn't given, as its restricted orbitals can't hold opposed spins.", "In ωB97M-V, Si(CH2)(CH3)(OC(CF3)(CHC(CF3)(O))) is a mixture of spins (⟨S²⟩ is 0.96, against 0.00 for a pure singlet), and its energy isn't corrected for that.", "The DFT code warned of Si(CH2)(CH3)(OC(CF3)(CHC(CF3)(O))) in CCSD(T) (other roots), so that method's value is less sure.", "In ωB97M-V the triplet of Si(CH2)(CH3)(OC(CF3)(CHC(CF3)(O))) is only 6 kJ/mol higher, which is too little to be sure of its spin.", "The methods disagree on the spin of Si(CH3)(OC(CF3)(CHC(CF3)(O))): the triplet is lower in PBE0-D3(BJ) and r²SCAN-D4. Every value is for the singlet."]}, "run_times": ["search over shapes, conformers and spins, with the learned potential OrbMol-v2 (27 atoms): 78 s on 16 vCPUs (Intel Xeon).", "rev-vdW-DF2 relaxations and vibrations in plane waves, in the DFT code (27 atoms): 1,343 s on 16 vCPUs (AMD EPYC).", "single points in four functionals in plane waves, in the DFT code, 11 runs (22 to 27 atoms): 123 to 498 s each on 16 vCPUs (AMD EPYC, Intel Xeon).", "PBE0-D3(BJ) relaxations and vibrations, in the DFT code, 4 runs (22 to 27 atoms): 191 to 452 s each on 16 vCPUs (AMD EPYC, Intel Xeon).", "single points in four functionals, with PBE0's charges and bond orders, in the DFT code, 8 runs (22 to 27 atoms): 103 to 241 s each on 16 vCPUs (AMD EPYC, Intel Xeon).", "survey of the ways to fall apart, with the learned potential OrbMol-v2 (27 atoms): 64 s on 16 vCPUs (AMD EPYC).", "CCSD(T) in a triple-zeta basis, and MP2 in a quadruple-zeta one, in the DFT code, 9 runs (19 to 27 atoms): 37 to 138 s each on one H200.", "search over shapes, conformers and spins, with the learned potential OrbMol-v2, 13 runs (4 to 23 atoms): 13 to 155 s each on 4 vCPUs (AMD EPYC, Intel Xeon).", "PBE0-D3(BJ) relaxations and vibrations, in the DFT code, 4 runs (12 to 23 atoms): 88 to 666 s each on 8 vCPUs (AMD EPYC).", "single points in four functionals, with PBE0's charges and bond orders, in the DFT code, 5 runs (12 to 23 atoms): 60 to 238 s each on 8 vCPUs (AMD EPYC).", "single points in four functionals in plane waves, in the DFT code, in which at least one calculation stopped for want of memory (23 atoms): 84 s on 8 vCPUs (AMD EPYC).", "PBE0-D3(BJ) relaxations and vibrations, in the DFT code, 6 runs (4 to 15 atoms): 8 to 60 s each on 4 vCPUs (AMD EPYC).", "single points in four functionals, with PBE0's charges and bond orders, in the DFT code, 6 runs (4 to 15 atoms): 8 to 64 s each on 4 vCPUs (AMD EPYC).", "CCSD(T) in a triple-zeta basis, and MP2 in a quadruple-zeta one, in the DFT code, 4 runs (4 to 8 atoms): 4 to 22 s each on 4 vCPUs (AMD EPYC).", "single points in four functionals in plane waves, in the DFT code, 9 runs (4 to 19 atoms): 40 to 238 s each on 8 vCPUs (AMD EPYC).", "search for a saddle point, with the learned potential OrbMol-v2, 4 runs (27 atoms): 230 to 585 s each on 16 vCPUs (AMD EPYC).", "CCSD(T) in a triple-zeta basis, and MP2 in a quadruple-zeta one, in the DFT code (12 atoms): 29 s on 8 vCPUs (AMD EPYC).", "CCSD(T) in a triple-zeta basis, and MP2 in a quadruple-zeta one, in the DFT code, 3 runs (12 to 15 atoms): 29 to 604 s each on 16 vCPUs (AMD EPYC).", "PBE0-D3(BJ) saddle search and vibrations, in the DFT code, 3 runs (27 atoms): 194 to 356 s each on 16 vCPUs (AMD EPYC).", "ωB97M-V saddle search, relaxations and vibrations, in the DFT code (27 atoms): 413 s on 32 vCPUs (AMD EPYC)."]}